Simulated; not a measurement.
{"formula": "Y6As5Te", "space_group": "C2/m", "property": "Bader charges", "method": {"name": "r²SCAN+rVV10, with Bader's analysis of the density", "program": "our DFT code", "known_error": "In our tests on over 100 crystals, our DFT code's and VASP's mean charges of an element differed by 0.01 e in the median, and by about 0.3 e at most, in perchlorates, where our DFT code's match a calculation with all the electrons."}, "notes": ["A Bader charge is not an oxidation state: in a salt it's usually smaller, and in an alloy it also counts how the atoms share the space.", "Our own script averages the atoms' charges, and gives any maximum of the density on a bond between two like atoms of a non-metal or metalloid to those atoms.", "Electrons between the atoms, as in an electride, count as an atom's unless the density has a maximum there.", "The values leave out spin–orbit coupling."], "structure": {"cell": {"a": 7.182, "b": 12.426, "c": 7.174, "beta": 109.53}, "sites": [["Y", "4i", 0.2372, 0, 0.7574], ["Y", "8j", 0.2392, 0.1745, 0.2417], ["As", "2a", 0, 0, 0], ["As", "4g", 0, 0.3378, 0], ["As", "4h", 0, 0.1672, 0.5], ["Te", "2d", 0, 0.5, 0.5]], "relaxed_in": "r²SCAN+rVV10", "starting_structure": "a calculated one from the Alexandria database"}, "values": {"mean_charges_e": {"Y": 1.8, "As": -1.88, "Te": -1.41}, "mean_basin_volumes_Å3": {"Y": 15.7, "As": 33.9, "Te": 38.0}}, "ground_state": {"method": "r²SCAN+rVV10", "program": "our DFT code", "energy_above_hull_meV_per_atom": 0, "magnetic_order": "none"}, "run_times": {"this_property": ["Our DFT code, r²SCAN+rVV10 single point with Bader charges (12 atoms, 288 k-points): 18 s on 16 vCPUs (AMD EPYC)."]}}